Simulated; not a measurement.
{"formula": "La2Ir4Sn3Sb", "space_group": "P-4m2", "property": "optical response and colour of a metal", "method": {"name": "r²SCAN", "program": "dft", "known_error": "In our tests on 21 metals, its reflectance near 633 nm missed the measured one by 4 percentage points in the median, but by 19 to 28 in copper, TiN and AuAl₂, and in an earlier test by 38 in VN."}, "notes": ["The spectrum is that of independent particles, without local fields or spin–orbit coupling. The free electrons' damping isn't calculated, but taken as 0.1 eV. The transitions between bands are smeared by 0.1 eV, and their lifetimes, which would smooth peaks and dips, are left out.", "A reflectance is a flat surface's at normal incidence, and the colour is that of its mirror reflection in daylight. They and ε are means over polarisations. The film is free-standing and has that mean ε, and the sunlight is AM1.5G. The sphere is far smaller than the wavelength, and a value for a range is a mean over photon energy.", "r²SCAN misplaces the f levels of La, so the transitions from or to them are unreliable.", "The lowest plasmon is taken as the first energy at which ε₁ rises through zero with an ε₂ under 2, or under 5 if that zero is sharp. The strongest peak of energy loss can lie far higher. Over 8 eV ε₁ often grazes zero, so the plasmon can be many eV wide, and another zero could have counted. Its energy hasn't been tested against measurement."], "values": {"unscreened_plasma_energy_of_free_electrons_eV": 3.26, "least_unscreened_plasma_energy_over_polarisations_eV": 1.42, "polarisation_of_plasmon_and_onset": "across c", "lowest_plasmon_eV": 14.39, "interband_onset_eV": null, "reflectance_percent": {"450 nm": 42, "550 nm": 46, "633 nm": 48, "650 nm": 48}, "permittivity_at_633_nm": {"ε1": 1.5, "ε2": 16}, "interband_ε2": {"0.5 eV": 39, "0.75 eV": 39, "1 eV": 44, "1.25 eV": 29, "1.5 eV": 21, "2 eV": 16, "3 eV": 11, "5 eV": 8.2}, "colour_CIELAB": {"L*": 74, "a*": 0, "b*": 4, "C*": 4}, "sunlight_absorbed_by_an_opaque_piece_percent": 46, "daylight_through_a_10_nm_film_percent": 30, "width_of_hyperbolic_range_eV": 0.0, "absorption_of_a_small_sphere_in_water_um2_per_um3": {"400 to 700 nm": 18, "700 to 1350 nm": 6.0}, "mean_interband_ε2_from_800_to_2500_nm": 35}, "structure": {"cell": {"a": 4.523, "c": 10.721}, "sites": [["La", "2g", 0, 0.5, 0.25], ["Ir", "1a", 0, 0, 0], ["Ir", "1b", 0.5, 0.5, 0], ["Ir", "2g", 0, 0.5, 0.6268], ["Sn", "1c", 0.5, 0.5, 0.5], ["Sn", "2g", 0, 0.5, 0.8698], ["Sb", "1d", 0, 0, 0.5]], "relaxed_in": "r²SCAN", "starting_structure": "a calculated one from the Alexandria database"}, "ground_state": {"method": "r²SCAN", "program": "dft", "energy_above_hull_meV_per_atom": 8, "magnetic_order": "none"}, "notes_on_the_results": {"notes": ["The free electrons' plasma energy is 3.26 eV (3.9 across c and 1.4 along c). The plasmon is given for light polarised across c, where the crystal conducts best. That polarisation's ε₁ first rises through zero at 0.84 eV, but with an ε₂ of 30 that is too damped to count as a plasmon. The lowest zero that is sharp, or has little loss, is the plasmon at 14.39 eV.", "For light polarised across c, the ε₂ of the transitions between bands is already over 1 at 0.3 eV, the lowest energy that is looked at, so no onset is given. A clear window, in which it stays under 1 just above the plasmon, is looked for only where the plasmon lies under 5 eV.", "At 633 nm, depending on the polarisation, it reflects 50% across c and 43% along c, a contrast of 7 points.", "The absorption of a small sphere of it in water has no strong, clear peak between 0.5 and 5 eV, but rises to 49 μm² per μm³ by 5 eV. The sphere's plasmon needs ε₁ near −3.5 and a small ε₂.", "From 5.15 eV to 6.67 eV, ε₁ is negative for one polarisation and positive for another, and that is the widest of several such stretches. But to count as hyperbolic it has to be larger in size than ε₂ in both, and no such range is 0.05 eV wide. Within that stretch it comes nearest at 6.12 eV, where ε is 1.4 + 8.9i across c and −1.1 + 6.8i along c."]}, "run_times": {"this_property": ["r²SCAN single point with independent-particle optics (10 atoms, 256 k-points, 128-point k-mesh for the optics, 183 bands, k·p interpolation between the k-points): 3.1 min on 4 vCPUs (AMD EPYC)."]}}